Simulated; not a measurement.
{"formula": "Cs2VBr4F2", "space_group": "C2/m", "property": "orbital make-up of the electronic states", "method": {"name": "r²SCAN+U+rVV10 (U = 1 eV on V), with Löwdin's projections of the states", "program": "our DFT code", "known_error": "In our tests on eleven compounds of Cr to Ni, VASP's U, which acts on other orbitals than our DFT code's, gave the d states 1 to 9 points more of the valence edge, in one made the lowest empty state another band's, and moved the d states' centre up by up to 0.4 eV and the anion's p down by up to 0.6 in the five where those were compared, while another choice of orbitals often changes a share by 10 to 60% of itself."}, "notes": ["Our DFT code projects the states on free atoms' orbitals, made orthogonal by Löwdin's method, and our own script averages over energy, so counts and shares are approximate.", "A shell's centre is the mean energy of the middle 80% of its filled states, over all its element's atoms, and its marks are the means around their 10% and 90% points. Its count includes its share of the bonds, so a formally empty shell has one too.", "What a shell has below the lowest energy that is counted, as in the 2s bands of N, O and F, is left out, so its count can be short.", "Energies are from the valence-band top, and states are counted down to −12 eV, or −17 for Cs 5p. A shell may have gaps between its marks, so its centre is a mean and needn't be a level. Weight in a distant band can pull a mark far out, and the centre too.", "The U lowers the filled states of the shell that it acts on and raises the empty ones, so these figures depend on its size.", "The shares of the highest filled and the lowest empty state are means over any states that are degenerate with them. Those within 0.3 eV can differ, since a flatter band nearby can outweigh that state.", "The rest of the states lies in shells that aren't named, such as most elements' outer s, or in no orbital, as between the atoms. Most metals' empty p shells aren't projected on, so their neighbours' counts and shares take in part of that weight.", "The empty d shell of Cs isn't projected on, so the other atoms' shares take in part of that weight.", "These states are calculated without spin–orbit coupling, which would split Br 4p and Cs 5p.", "The remaining notes are on the crystal's structure and ground state.", "In our tests on five chlorides and bromides, the gap in r²SCAN with a U was up to 1.5 eV too narrow. We have tested no fluoride, whose gap may be several eV too narrow.", "r²SCAN+U+rVV10 can choose the wrong magnetic order, or give one to a crystal that really has none.", "A U can give moments to a compound with one d electron that really has none, as it does the metal SrVO₃, and VO₂, whose ions really pair."], "caution": "The crystal's structure or ground state is in some doubt; see the notes after the results.", "values": {"filled_shells": {"Cs 5p": {"electrons_per_atom": 6.0, "centre_eV": -6.67, "lower_mark_eV": -6.9, "upper_mark_eV": -6.2}, "V 3d": {"electrons_per_atom": 3.0, "centre_eV": -2.91, "lower_mark_eV": -5.4, "upper_mark_eV": -0.4}, "Br 4p": {"electrons_per_atom": 5.5, "centre_eV": -1.23, "lower_mark_eV": -2.9, "upper_mark_eV": -0.3}, "F 2p": {"electrons_per_atom": 5.5, "centre_eV": -4.5, "lower_mark_eV": -5.8, "upper_mark_eV": -3.5}}, "shares_within_0.3_eV_of_the_valence_band_top_percent": {"Br 4p": 88, "V 3d": 9, "F 2p": 1, "the rest": 1}, "shares_within_0.3_eV_of_the_conduction_band_bottom_percent": {"V 3d": 78, "F 2p": 13, "Br 4p": 7, "the rest": 2}, "shares_of_the_highest_filled_state_percent": {"Br 4p": 99, "V 3d": 1, "the rest": 1}, "shares_of_the_lowest_empty_state_percent": {"V 3d": 81, "F 2p": 14, "Br 4p": 4, "the rest": 2}}, "structure": {"cell": {"a": 12.028, "b": 7.513, "c": 5.944, "beta": 102.71}, "sites": [["Cs", "4i", 0.3302, 0, 0.6609], ["V", "2a", 0, 0, 0], ["Br", "8j", 0.0945, 0.2384, 0.8101], ["F", "4i", 0.119, 0, 0.239]], "relaxed_in": "r²SCAN+U+rVV10 (U = 1 eV on V)", "starting_structure": "a calculated one from the Alexandria database"}, "ground_state": {"method": "r²SCAN+U+rVV10", "program": "our DFT code", "energy_above_hull_meV_per_atom": 32, "magnetic_order": "antiferromagnetic", "kind_of_order_is_decided_in_this_method": false}, "notes_on_the_results": {"notes": ["The highest energy at which Cs 5p holds most of the states is −6.49 eV, and the next band begins 0.55 eV above that.", "The remaining notes are on the crystal's structure and ground state.", "The magnetic order is undecided, since the lowest states are too close to rank with confidence.", "The electrons with a U may settle in several states, and this is the lowest that a search found in this cell."]}, "run_times": {"this_property": ["Our DFT code, r²SCAN+U+rVV10 single point with density of states (18 atoms, 60 k-points, 400-point k-mesh for the density of states, spin-polarised): 3.0 min on 16 vCPUs (Intel Xeon)."]}}